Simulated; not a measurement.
{"formula": "ErNbO4", "space_group": "C2/c", "property": "phonon spectrum", "method": {"name": "harmonic phonons by finite displacements in r²SCAN", "program": "Our DFT code for the forces and phonopy 4.13 for the interpolation, with our own scripts for the force constants and sums", "known_error": "In our tests of r²SCAN on insulators without moments, the highest optical frequency at Γ, without any longitudinal shift, was typically 1.3% from the measured one (91 crystals) and the entropy at 298 K 1.2% (62), with nine in ten within about 6 and 4%, but one soft polar mode was 30% too low."}, "notes": ["The force constants are from frozen waves at 6 distinct wavevectors, on a superlattice that is at least 10 Å across.", "The LO–TO splitting is from Born charges and ε∞ found by perturbation theory in our DFT code with r²SCAN.", "The optical frequencies at Γ are without the shift of the longitudinal modes.", "The sums over the modes are given whether or not the crystal survives to each temperature, and leave out anharmonicity and thermal expansion.", "The sums also lack the part of the 4f electrons that are held in the core.", "An instability between the calculated wavevectors could be missed, as could a weak one to a uniform strain.", "The Debye temperature is that of a Debye spectrum with the same mean frequency, and can lie far from the usual one, which rests on the sound waves.", "The dispersion's lines are in the reciprocal axes of the conventional cell, and run from Γ up to the wave that doubles the primitive cell. A point with * is interpolated, which is least sure for the lowest branches, and can make a real mode imaginary. At ζ = 0 the longitudinal modes have their shift for that direction.", "Wavevectors q are in the reciprocal axes of the conventional cell. After ≡ comes the shortest equivalent one.", "Our tests of these vibrations against measurement had no crystal with a partly filled 4f shell in the core.", "The remaining notes are on the crystal's structure and ground state.", "Er is calculated as trivalent, with its 4f electrons held in the core, so their moment and levels are left out. Its PAW file is pslibrary's, regenerated with an added f projector that was set by agreement with VASP.", "The gap in r²SCAN is usually too narrow, but the 4f levels that are left out, above all Pr's and Tb's, can really lie inside a wide gap, and make the real one narrower still."], "values": {"has_imaginary_modes": false, "highest_frequency_cm-1": 846, "optical_frequencies_at_gamma_cm-1": [118, 120, 127, 150, 154, 169, 181, 186, 195, 198, 223, 239, 242, 288, 328, 339, 342, 344, 385, 386, 429, 445, 453, 473, 548, 586, 634, 661, 672, 692, 711, 792, 814], "highest_longitudinal_frequency_at_gamma_cm-1": 846, "frequencies_at_zone_boundary_cm-1": {"q = (1, 0, 0) ≡ (0, 1, 0)": [68, 68, 90, 93, 118, 135, 137, 137, 153, 155, 172, 189, 194, 220, 264, 269, 289, 305, 317, 332, 415, 426, 428, 428, 432, 447, 486, 518, 590, 660, 682, 708, 718, 737, 815, 824], "q = (1/2, 1/2, 0)": [68, 101, 107, 115, 123, 150, 158, 166, 172, 175, 176, 213, 214, 216, 235, 273, 285, 313, 326, 362, 379, 379, 415, 432, 448, 450, 483, 495, 614, 643, 646, 671, 732, 790, 812, 812], "q = (1/2, 1/2, 1/2)": [71, 93, 110, 116, 132, 135, 153, 160, 178, 185, 205, 205, 221, 240, 240, 270, 314, 327, 331, 342, 374, 381, 402, 444, 447, 460, 477, 491, 615, 623, 661, 668, 706, 789, 808, 845], "q = (0, 0, 1/2)": [96, 96, 109, 109, 118, 118, 148, 148, 205, 205, 222, 222, 234, 234, 275, 275, 333, 333, 339, 339, 373, 373, 401, 401, 450, 450, 480, 480, 617, 617, 671, 671, 747, 747, 809, 809], "q = (1, 0, 1/2)": [98, 98, 104, 104, 122, 122, 158, 158, 200, 200, 220, 220, 227, 227, 242, 242, 342, 342, 350, 350, 371, 371, 415, 415, 450, 450, 484, 484, 624, 624, 656, 656, 743, 743, 818, 818]}, "dispersion_cm-1": {"(ζ, 0, 0)": {"ζ = 0": [0, 0, 0, 118, 120, 127, 150, 155, 181, 182, 189, 195, 223, 239, 239, 242, 288, 328, 339, 342, 373, 386, 398, 429, 445, 453, 473, 548, 627, 634, 672, 692, 711, 792, 801, 814], "ζ = 1/2*": [64, 80, 113, 122, 130, 150, 155, 163, 170, 174, 180, 207, 214, 231, 235, 261, 273, 315, 332, 367, 368, 413, 419, 421, 432, 454, 480, 495, 620, 631, 655, 666, 744, 779, 808, 818], "ζ = 1": [68, 68, 90, 93, 118, 135, 137, 137, 153, 155, 172, 189, 194, 220, 264, 269, 289, 305, 317, 332, 415, 426, 428, 428, 432, 447, 486, 518, 590, 660, 682, 708, 718, 737, 815, 824]}, "(0, ζ, 0)": {"ζ = 0": [0, 0, 0, 118, 120, 127, 152, 154, 169, 181, 186, 195, 198, 223, 242, 284, 308, 328, 339, 342, 344, 385, 386, 429, 445, 473, 501, 556, 586, 661, 672, 692, 711, 748, 814, 825], "ζ = 1/2*": [40, 43, 81, 107, 114, 120, 143, 147, 162, 175, 176, 190, 197, 226, 246, 285, 306, 311, 318, 334, 368, 407, 411, 429, 444, 464, 494, 538, 587, 660, 678, 704, 710, 744, 814, 825], "ζ = 1": [68, 68, 90, 93, 118, 135, 137, 137, 153, 155, 172, 189, 194, 220, 264, 269, 289, 305, 317, 332, 415, 426, 428, 428, 432, 447, 486, 518, 590, 660, 682, 708, 718, 737, 815, 824]}, "(0, 0, ζ)": {"ζ = 0": [0, 0, 0, 118, 120, 127, 150, 163, 180, 181, 195, 196, 223, 239, 239, 242, 288, 328, 339, 342, 346, 386, 412, 429, 445, 453, 473, 548, 634, 658, 672, 692, 711, 792, 800, 814], "ζ = 1/4*": [61, 65, 111, 115, 131, 131, 150, 164, 181, 184, 203, 218, 224, 234, 242, 277, 292, 317, 336, 344, 362, 378, 414, 431, 436, 459, 463, 509, 625, 661, 666, 670, 712, 787, 808, 811], "ζ = 1/2": [96, 96, 109, 109, 118, 118, 148, 148, 205, 205, 222, 222, 234, 234, 275, 275, 333, 333, 339, 339, 373, 373, 401, 401, 450, 450, 480, 480, 617, 617, 671, 671, 747, 747, 809, 809]}}, "density_of_states": {"bin_width_cm-1": 50, "percent_of_modes": [1, 5, 13, 11, 11, 5, 9, 6, 9, 7, 1, 1, 5, 6, 3, 3, 6]}, "mean_frequency_cm-1": 366, "mean_frequency_by_element_cm-1": {"Er": 135, "Nb": 266, "O": 448}, "debye_temperature_of_the_mean_frequency_K": 702, "widest_gap_cm-1": 30, "branch_groups": [{"branches": 28, "range_cm-1": [0, 556], "kinetic_energy_percent": {"O": 60, "Er": 21, "Nb": 18}}, {"branches": 8, "range_cm-1": [586, 846], "kinetic_energy_percent": {"O": 88, "Nb": 11}}], "zero_point_energy_meV_per_atom": 68.0, "vibrational_free_energy_meV_per_atom": {"50 K": 68, "100 K": 66, "200 K": 57, "298 K": 40, "600 K": -46, "1000 K": -216}, "vibrational_entropy_J_per_K_mol_atoms": {"50 K": 1.2, "100 K": 4.9, "200 K": 12.9, "298 K": 19.7, "600 K": 34.5, "1000 K": 46.6}, "isochoric_heat_capacity_J_per_K_mol_atoms": {"50 K": 2.9, "100 K": 8.1, "200 K": 15.1, "298 K": 18.9, "600 K": 23.0, "1000 K": 24.2}, "isochoric_specific_heat_at_298_K_J_per_g_K": 0.349, "mean_on_site_force_constant_N_per_m": {"Er": 219, "Nb": 599, "O": 228}, "rms_displacement_along_one_axis_at_298_K_Å": {"Er": 0.064, "Nb": 0.062, "O": 0.081}, "rms_displacement_along_one_axis_at_0_K_Å": {"Er": 0.03, "Nb": 0.032, "O": 0.055}, "rms_displacement_by_axis_at_298_K_Å": {"Er": {"a": 0.065, "b": 0.063, "c": 0.066}, "Nb": {"a": 0.061, "b": 0.067, "c": 0.058}, "O": {"a": 0.082, "b": 0.079, "c": 0.082}}}, "structure": {"cell": {"a": 7.037, "b": 10.872, "c": 5.067, "beta": 132.05}, "sites": [["Er", "4e", 0, 0.1282, 0.25], ["Nb", "4e", 0, 0.6092, 0.25], ["O", "8f", 0.1633, 0.2884, 0.6624], ["O", "8f", 0.2508, 0.0322, 0.7951]], "relaxed_in": "r²SCAN", "starting_structure": "a calculated one from the Materials Project"}, "ground_state": {"method": "r²SCAN", "program": "our DFT code", "energy_above_hull_meV_per_atom": 0, "magnetic_order_without_4f_moments": "none"}, "notes_on_the_results": {"notes": ["The zone's boundary is listed only where a wave doubles the cell. The softest mode there has 59% of its kinetic energy on Er and 31% on Nb, and moves the atoms mostly along a."]}, "run_times": {"this_property": ["Our DFT code, r²SCAN single point, 21 runs (12 atoms, 96 k-points): 11 to 31 s each on 4 vCPUs (AMD EPYC), summing to 8.0 min.", "Our DFT code, r²SCAN single point, 64 runs (24 atoms, 48 k-points): 11 to 22 s each on 16 vCPUs (AMD EPYC), summing to 15 min.", "Our DFT code, r²SCAN DFPT permittivity and Born charges with their ground state (12 atoms, 75 k-points, 144-point k-mesh for the field's response in a reduced basis, 672-point k-mesh for the sum of the electric susceptibility): 2.2 min on 16 vCPUs (Intel Xeon).", "phonopy, phonon spectrum and thermal properties from given force constants (12 atoms): 19 s on 4 vCPUs (Intel Xeon).", "phonopy, phonon density of states from given force constants (12 atoms): 10 s on 4 vCPUs (Intel Xeon).", "phonopy, phonon dispersion from given force constants (12 atoms): 1 s on 4 vCPUs (Intel Xeon).", "Together these used 5.3 vCPU-hours."]}}